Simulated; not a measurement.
{"formula": "FeCrO2F2", "space_group": "Pmm2", "property": "magnetocrystalline anisotropy and orbital moments", "method": {"name": "r²SCAN with spin–orbit coupling, in the projected form, by second variation, without the spins' canting", "program": "dft", "known_error": "On insulators with first-row d³ or high-spin d⁵ ions in our tests, it missed the measured anisotropy by up to 0.35 meV per magnetic atom. On eight of those in the DFT code, second variation missed by up to 0.13 meV, which was half of that crystal's measured value, and gave the wrong sign for one with a tiny anisotropy. r²SCAN has no unique form for spins that can tilt. On 60 random magnets with small cells, in the DFT code but with older PAW data and coarser k-meshes, the spin–orbit part in its multicollinear form, which we trust less, differed from the projected form's by a median of 21%, and had the other sign for 6."}, "notes": ["These values belong to the calculated collinear order, which may well not be the real one, and another order would have others.", "The anisotropy is for 0 K, and includes the dipolar energy. We haven't tested the orbital moments against measurements.", "An element's sites are numbered as they come in the structure.", "The remaining notes are on the crystal's structure and ground state.", "In our tests on oxides, the gap in r²SCAN with a U missed measured ones by 0.5 eV on average, and was about as often too wide as too narrow.", "r²SCAN+U+rVV10 can choose the wrong magnetic order, or give one to a crystal that really has none."], "caution": "Some of these results are doubtful; see the notes after them.", "structure": {"cell": {"a": 3.029, "b": 3.865, "c": 5.572}, "sites": [["Fe", "1a", 0, 0, 0], ["Cr", "1d", 0.5, 0.5, 0.3198], ["O", "1b", 0, 0.5, 0.0843], ["O", "1c", 0.5, 0, 0.2503], ["F", "1b", 0, 0.5, 0.5402], ["F", "1c", 0.5, 0, 0.7777]], "relaxed_in": "r²SCAN+U+rVV10 (U = 2.5 eV on Fe and 1 eV on Cr)", "starting_structure": "a calculated one from the Open Quantum Materials Database"}, "values": {"anisotropy_constant_MJ_per_m3": 0.22, "anisotropy_energy_meV_per_magnetic_atom": 0.046, "easy_axis": "a", "hard_axis": "[0 1 −0.39]", "direction_is_clear_of_the_known_error": false, "orbital_moments_μB": {"spins along a": {"Fe": 0.017, "Cr": -0.023}, "spins along [0 0.82 1]": {"Fe": 0.015, "Cr": -0.025}}}, "ground_state": {"method": "r²SCAN+U+rVV10", "program": "dft", "energy_above_hull_meV_per_atom": 64, "magnetic_order": "antiferromagnetic"}, "notes_on_the_results": {"notes": ["In the calculated order, spins are opposed in half of the Cr–Fe pairs at 3.03 Å and in all of the Cr–Cr pairs at 3.87 Å. The real crystal's pattern can be another.", "Spin–orbit coupling is added to the collinear state by second variation. In r²SCAN the spin moments within atomic spheres are Fe ±3.88, Cr ±2.40, O2 ±0.22, F1 ±0.04, F2 ±0.17 μB. This calculation leaves out the U, so its moments and gap differ from the ground state's. The magnetic atoms are taken to be those of Fe and Cr. Without spin–orbit coupling, and on a rough k-mesh, the gap is about 1.1 eV.", "The easiest direction comes out as a. Spins along [0 0.82 1] cost 0.046 meV per magnetic atom more, and along [0 1 −0.39], the hardest, 0.191. The barrier between the first two is K = 0.224 MJ/m³, to within about 0.001 from the k-points and their smearing. K is less than semilocal functionals usually miss by in an insulator, so which direction is easier isn't settled. The order has less symmetry than the crystal, and these directions are for one of its domains.", "In meV per magnetic atom, the energy along [0 0.82 1] less that along a is made of +0.0102 from spin–orbit coupling in second variation and +0.0354 from the dipolar fields between the atoms (without a sample's shape). Half the change in each element's spin–orbit energy is Fe +0.0520, Cr −0.0351, O +0.0028, F −0.0092. That splits what two elements cause together equally between them, and would add up to the first part if second order were exact.", "Orbital moments are means over a site's atoms, projected on orthogonalised (Löwdin) atomic orbitals, in second variation, and positive where parallel to the atom's spin.", "The elements' parts nearly cancel, so second variation may be far off a self-consistent result.", "The dipolar part is summed over the spin density of the run without spin–orbit coupling. It leaves out each atom's field on itself, taking an atom to be all the points that lie nearest to it. With touching spheres as the atoms, it would be +0.0295 meV per magnetic atom, in place of +0.0354.", "In its projected form, r²SCAN sees the spin density only along the direction that is being tested, so a tilt of the spins away from that direction has no exchange field. Symmetry lets the spins cant when they lie along some of these directions. The projected form leaves out the energy of that canting, which can exceed the whole anisotropy, and reverse its sign. Second variation in the multicollinear form, which includes canting but can also give an ion a false anisotropy, above all one of spin ½, would make the whole energy along [0 0.82 1] less that along a +0.109 meV per magnetic atom, in place of +0.046.", "The finest k-mesh has 576 points, with a smearing of 0.05 eV. The directions are compared by their free energies at that smearing. The PAW data and the cutoff, of 627 eV, are the defaults of the DFT code."]}, "run_times": {"this_property": ["r²SCAN single point (12 atoms, 72 k-points, spin-polarised): 21 s on 4 vCPUs (Intel Xeon).", "NumPy and SciPy, dipolar sum over the spin density: 6 s on 4 vCPUs (Intel Xeon).", "r²SCAN single point with force-theorem magnetic anisotropy, continued from the converged state, 2 runs (12 atoms, 72 k-points, 576-point k-mesh for the non-self-consistent bands, spin-polarised): 3.4 to 4.1 min each on 4 vCPUs (Intel Xeon).", "Together these used 32 vCPU-minutes."]}}